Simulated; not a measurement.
{"formula": "Li2HgSI2", "space_group": "Cmc2_1", "property": "refractive index and optical absorption", "method": {"name": "r²SCAN+rVV10 by independent particles, moved to HSE06's gap, without excitons, local fields, phonons or spin–orbit coupling", "program": "dft", "known_error": "In our tests on 54 crystals with direct gaps over 1.2 eV, it missed the refractive index measured below the gap by 3% on average, while Abbe numbers were about a quarter too high, and absorption near the edge was often only half the measured."}, "notes": ["If p, d or f levels of Hg and I form a band edge, spin–orbit coupling mixes them, which can shrink the spread between polarisations.", "The remaining notes are on the crystal's structure and ground state.", "The gap in r²SCAN+rVV10 is typically 20 to 30% too narrow, by our tests.", "With spin–orbit coupling a gap in r²SCAN+rVV10 is usually too narrow, so it needn't be nearer the real one than the gap without."], "caution": "Some of these results are doubtful; see the notes after them.", "values": {"refractive_index_at_long_wavelengths": 2.04, "electronic_permittivity": 4.16, "refractive_index_at_589_nm": 2.12, "refractive_index_at_589_nm_by_polarisation": {"along a": 1.99, "along b": 2.14, "along c": 2.21}, "birefringence_at_long_wavelengths": 0.196, "birefringence_at_589_nm": 0.228, "abbe_number": 19, "onset_of_direct_absorption_at_1_per_μm_eV": 4.08, "onset_above_band_gap_eV": 0.05, "onset_of_direct_absorption_at_10_per_μm_eV": 4.34, "direct_absorption_at_589_nm_per_μm": 0, "efficiency_of_an_ideal_solar_cell_0.5_μm_thick_by_direct_absorption_percent": 0.0}, "structure": {"cell": {"a": 13.438, "b": 7.392, "c": 7.085}, "sites": [["Li", "8b", 0.1616, 0.1564, 0], ["Hg", "4a", 0, 0.4759, 0.3608], ["S", "4a", 0, 0.2898, 0.0895], ["I", "8b", 0.1599, 0.1993, 0.6078]], "relaxed_in": "r²SCAN+rVV10", "starting_structure": "a calculated one, made by putting other elements into a structure from the Materials Project or the Crystallography Open Database and relaxing it with the learned potential PET-OMat"}, "ground_state": {"method": "r²SCAN+rVV10", "program": "dft", "energy_above_hull_meV_per_atom": 0, "magnetic_order": "none"}, "notes_on_the_results": {"notes": ["Every transition is moved up by 0.64 eV, which makes the least direct gap 4.03 eV, as in HSE06. That is also its band gap.", "The transition across r²SCAN+rVV10's least direct gap, at Γ, is allowed: its Kane energy 2|p|²/m is 1.20 eV, as a mean over polarisations (3.6 along a, 0.00 along b and 0.00 along c).", "Some polarisation reaches 1 per μm at 4.04 eV, and at 4.21 eV all of them do, a spread of 0.17 eV. By axis, it is first reached at 4.04 eV along a, 4.21 eV along b and 4.09 eV along c.", "Up to 11 eV, the mean ε₂, smoothed by 0.1 eV, has peaks of 3.7 at 4.6 eV, 8.5 at 6.3 eV and 5.8 at 9.1 eV.", "Spin–orbit coupling, which is left out, narrows the least direct gap by 0.25 eV, and may move the onsets by as much.", "The onsets share the error of HSE06's gap. In our tests on crystals other than halides to which it gave 4 to 6 eV, HSE06 missed 14 measured band gaps by 0.4 eV on average, nearly always too narrow, and 28 edges of absorption by as much, either way."]}, "run_times": {"this_property": ["HSE06 single point with band energies (12 atoms, 3×3×3 k-mesh, bands at 8 k-points): 37 s on 16 vCPUs (Intel Xeon).", "r²SCAN+rVV10 single point with independent-particle optics (12 atoms, 60 k-points, 129 bands, k·p interpolation between the k-points): 1.7 min on 4 vCPUs (Intel Xeon).", "r²SCAN+rVV10 single point with independent-particle optics (12 atoms, 60 k-points, 1 k-point for the optics, 27 empty bands): 58 s on 4 vCPUs (Intel Xeon).", "Together these used 21 vCPU-minutes."]}}